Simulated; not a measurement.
{"formula": "Co2Ti3Nb(PO4)6", "space_group": "R3", "property": "electric field gradients and quadrupole couplings", "method": {"name": "r²SCAN+U (U = 2.3 eV on Co and 1.4 eV on Ti)", "program": "dft", "known_error": "In our tests on 74 crystals, none a known magnet or with a U, 83 quadrupole couplings lay typically 10% from the measured ones, but small ones can be far off, and in four salts with nearly degenerate d orbitals Fe's Mössbauer splittings were mostly 1.6 to 3 times too large."}, "notes": ["The gradients are for atoms at rest. Vzz is the tensor's principal value of largest size. A coupling is the size of eQVzz/h, for the isotope's tabulated quadrupole moment Q (Stone, IAEA, INDC(NDS)-0833, 2021). A site's number counts its element's sites in the structure's order.", "The gradients are those of the magnetic state, whose order, uneven filling of the orbitals or slight distortion can give a site a gradient or an asymmetry that the structure's symmetry forbids. Where it makes a site's atoms differ, the largest is given. An NQR line leaves out the hyperfine field of that order, which would split it.", "The remaining notes are on the crystal's structure and ground state.", "In our tests on oxides, the gap in r²SCAN with a U missed measured ones by 0.5 eV on average, and was about as often too wide as too narrow.", "r²SCAN+U can choose the wrong magnetic order, or give one to a crystal that really has none."], "caution": "Some of these results are doubtful; see the notes after them.", "structure": {"cell": {"a": 8.703, "c": 20.484}, "sites": [["Co", "3a", 0, 0, -0.0095], ["Co", "3a", 0, 0, 0.4941], ["Ti", "3a", 0, 0, 0.136], ["Ti", "3a", 0, 0, 0.3557], ["Ti", "3a", 0, 0, 0.6352], ["Nb", "3a", 0, 0, 0.8556], ["P", "9b", 0.0032, 0.2968, 0.7435], ["P", "9b", 0.007, 0.7155, 0.2449], ["O", "9b", -0.0091, 0.8104, 0.1846], ["O", "9b", 0.0132, 0.1957, 0.8043], ["O", "9b", 0.0063, 0.8075, 0.3069], ["O", "9b", 0.0213, 0.191, 0.4207], ["O", "9b", 0.0146, 0.8242, 0.9159], ["O", "9b", 0.1342, 0.4688, 0.3491], ["O", "9b", 0.167, 0.4848, 0.7396], ["O", "9b", 0.171, 0.6961, 0.235]], "relaxed_in": "r²SCAN+U (U = 2.3 eV on Co and 1.4 eV on Ti)", "starting_structure": "a calculated one from the Materials Project"}, "values": {"sites": {"Co1": {"Vzz_1e21_V_per_m2": 4.6, "asymmetry": 0.0, "isotope": "59Co", "quadrupole_coupling_size_MHz": 46.8, "highest_NQR_line_MHz": 10.0}, "Co2": {"Vzz_1e21_V_per_m2": 7.39, "asymmetry": 0.0, "isotope": "59Co", "quadrupole_coupling_size_MHz": 75.1, "highest_NQR_line_MHz": 16.1}, "Ti1": {"Vzz_1e21_V_per_m2": -0.051, "asymmetry": 0.0, "isotope": "49Ti", "quadrupole_coupling_size_MHz": 0.304, "highest_NQR_line_MHz": 0.065}, "Ti2": {"Vzz_1e21_V_per_m2": -7.8, "asymmetry": 0.0, "isotope": "49Ti", "quadrupole_coupling_size_MHz": 46.6, "highest_NQR_line_MHz": 9.99}, "Ti3": {"Vzz_1e21_V_per_m2": -8.22, "asymmetry": 0.0, "isotope": "49Ti", "quadrupole_coupling_size_MHz": 49.1, "highest_NQR_line_MHz": 10.5}, "Nb": {"Vzz_1e21_V_per_m2": -3.74, "asymmetry": 0.0, "Vzz_axis": "along c", "isotope": "93Nb", "quadrupole_coupling_size_MHz": 28.9, "highest_NQR_line_MHz": 4.82}, "P1": {"Vzz_1e21_V_per_m2": -2.25, "asymmetry": 0.97}, "P2": {"Vzz_1e21_V_per_m2": -2.45, "asymmetry": 0.54}, "O1": {"Vzz_1e21_V_per_m2": 9.67, "asymmetry": 0.01, "isotope": "17O", "quadrupole_coupling_size_MHz": 5.99, "highest_NQR_line_MHz": 1.8}, "O2": {"Vzz_1e21_V_per_m2": 9.55, "asymmetry": 0.11, "isotope": "17O", "quadrupole_coupling_size_MHz": 5.91, "highest_NQR_line_MHz": 1.77}, "O3": {"Vzz_1e21_V_per_m2": 9.5, "asymmetry": 0.04, "isotope": "17O", "quadrupole_coupling_size_MHz": 5.88, "highest_NQR_line_MHz": 1.76}, "O4": {"Vzz_1e21_V_per_m2": 9.87, "asymmetry": 0.48, "isotope": "17O", "quadrupole_coupling_size_MHz": 6.11, "highest_NQR_line_MHz": 1.76}, "O5": {"Vzz_1e21_V_per_m2": 9.57, "asymmetry": 0.39, "isotope": "17O", "quadrupole_coupling_size_MHz": 5.92, "highest_NQR_line_MHz": 1.73}, "O6": {"Vzz_1e21_V_per_m2": 9.58, "asymmetry": 0.02, "isotope": "17O", "quadrupole_coupling_size_MHz": 5.93, "highest_NQR_line_MHz": 1.78}, "O7": {"Vzz_1e21_V_per_m2": 9.63, "asymmetry": 0.53, "isotope": "17O", "quadrupole_coupling_size_MHz": 5.96, "highest_NQR_line_MHz": 1.7}, "O8": {"Vzz_1e21_V_per_m2": 9.6, "asymmetry": 0.48, "isotope": "17O", "quadrupole_coupling_size_MHz": 5.94, "highest_NQR_line_MHz": 1.71}}}, "ground_state": {"method": "r²SCAN+U", "program": "dft", "energy_above_hull_meV_per_atom": 42, "magnetic_order": "antiferromagnetic", "kind_of_order_is_decided_in_this_method": false}, "notes_on_the_results": {"notes": ["By Löwdin's projections, Nb's d orbitals hold 3.01 electrons, and dxy + dx²−y² − (dxz + dyz)/2 − dz² is −0.23, with z along the axis of Vzz. These counts move charge from anions to cations, so they compare only between sites with like neighbours, and to about 0.03 electron. A positive imbalance makes Vzz more positive, but uneven p orbitals, which aren't counted, often outweigh it.", "Where the asymmetry is near 1, Vzz's sign and axis say little.", "The remaining notes are on the crystal's structure and ground state.", "The lowest calculated mixture of competing phases rests on the fitted energy of Co, with which that metal's compounds are usually off by 0.1 eV for each of its atoms, and seldom by over 0.3. Alloys and other metal-rich compounds of Co are left out in r²SCAN+U, and one of them might lower the mixture.", "The magnetic order is undecided, since the lowest states are too close to rank with confidence.", "The electrons with a U may settle in several states, and this is the lowest that a search found in this cell."]}, "run_times": {"this_property": ["r²SCAN+U single point with electric field gradients (72 atoms, 64 k-points, spin-polarised): 2.1 min on 16 vCPUs (AMD EPYC).", "r²SCAN+U single point (72 atoms, 64 k-points, spin-polarised): 2.0 min on 16 vCPUs (AMD EPYC).", "Together these used 66 vCPU-minutes."]}}